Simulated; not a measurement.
{"formula": "Cd2ZrSnO6", "space_group": "R3", "property": "refractive index and optical absorption", "method": {"name": "r²SCAN by independent particles, moved to HSE06's gap, without excitons, local fields, phonons or spin–orbit coupling", "program": "dft", "known_error": "In our tests on 54 crystals with direct gaps over 1.2 eV, it missed the refractive index measured below the gap by 3% on average, while Abbe numbers were about a quarter too high, and absorption near the edge was often only half the measured."}, "notes": ["The onsets share the error of HSE06's gap. In our tests on 31 oxides and halides of Zn, Cd, Ga, In, Ge, Sn or Sb, HSE06's gap was nearly always narrower than the measured one, by 0.55 eV on average.", "The remaining notes are on the crystal's structure and ground state.", "The gap in r²SCAN is typically 20 to 30% too narrow, by our tests."], "values": {"refractive_index_at_long_wavelengths": 2.04, "electronic_permittivity": 4.16, "refractive_index_at_589_nm": 2.09, "refractive_index_at_589_nm_by_polarisation": {"across c": 2.1, "along c": 2.05}, "birefringence_at_long_wavelengths": 0.045, "birefringence_at_589_nm": 0.049, "abbe_number": 31, "onset_of_direct_absorption_at_1_per_μm_eV": 4.31, "onset_above_band_gap_eV": 0.61, "onset_of_direct_absorption_at_10_per_μm_eV": 4.87, "direct_absorption_at_589_nm_per_μm": 0, "efficiency_of_an_ideal_solar_cell_0.5_μm_thick_by_direct_absorption_percent": 0.1}, "structure": {"cell": {"a": 5.546, "c": 14.287}, "sites": [["Cd", "3a", 0, 0, 0], ["Cd", "3a", 0, 0, 0.4951], ["Zr", "3a", 0, 0, 0.2255], ["Sn", "3a", 0, 0, 0.7234], ["O", "9b", 0.0627, 0.3424, 0.7976], ["O", "9b", 0.0654, 0.7172, 0.2993]], "relaxed_in": "r²SCAN", "starting_structure": "a calculated one from the Alexandria database"}, "ground_state": {"method": "r²SCAN", "program": "dft", "energy_above_hull_meV_per_atom": 32, "magnetic_order": "none"}, "notes_on_the_results": {"notes": ["Every transition is moved up by 0.99 eV, which makes the least direct gap 3.70 eV, as in HSE06. That is also its band gap.", "The transition across r²SCAN's least direct gap, at Γ, is weak: its Kane energy 2|p|²/m is 0.08 eV, as a mean over polarisations (0.12 across c and 0.00 along c). That is summed over the 2 transitions within about 0.03 eV of the lowest. The first transition at that point whose mean Kane energy is 1 eV or more lies 0.60 eV higher.", "Direct absorption that is under 1 per μm, but can still matter in a thick piece, begins at the least direct gap of 3.70 eV.", "The polarisations' onsets lie close together: their spread, from where one reaches 1 per μm to where all do, is 0.02 eV.", "Up to 11 eV, the mean ε₂, smoothed by 0.1 eV, has peaks of 6.1 at 7.1 eV and 4.7 at 10.4 eV."]}, "run_times": {"this_property": ["HSE06 single point (10 atoms, 4×4×4 k-mesh): 9 s on 16 vCPUs (Intel Xeon).", "r²SCAN single point with independent-particle optics (10 atoms, 5×5×5 k-mesh, 85 bands, k·p interpolation between the k-points): 31 s on 4 vCPUs (Intel Xeon).", "r²SCAN single point with independent-particle optics (10 atoms, 5×5×5 k-mesh, 1 k-point for the optics, 21 empty bands): 13 s on 4 vCPUs (Intel Xeon).", "Together these used 5.3 vCPU-minutes."]}}